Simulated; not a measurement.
{"step": "N–H → bare N + H on a nearby anion", "site": "a dangling bond on N, backed by three Ga", "place": "1.0 Å into the GaN from interface 2, the N face, (000-1), of GaN under Al₂O₃", "stack": "Al₂O₃ on GaN(0001)", "series": ["the step X–H → bare X + H on a nearby anion (X is the site's own atom), at the dangling bonds in a stack of Al₂O₃ on GaN(0001)", "X–H → bare X + H on a nearby anion (X is the site's own atom), at the dangling bond that H166 leaves in a stack of Al₂O₃ on Al₀.₂₅Ga₀.₇₅N(0001), and in stacks of the same bonding, by the channel's share of Al"], "model": "The clean cell has 285 atoms and is 11.5 × 11.5 Å in the plane. It repeats 13 Å of GaN and 11 Å of amorphous Al₂O₃, with no vacuum. The cell is a periodic stack of 13 Å of GaN(0001), at its own r²SCAN lattice in the plane, and 11 Å of amorphous Al₂O₃, of about 3.2 g/cm³. The channel's two faces have 14 Ga–O, 12 N–Al, 3 N–H and 1 Ga–H bonds. The film has just enough oxygen to close every shell. The learned potentials NEP89 and PET-MAD melted the film and cooled it over about 110 ps, with restraints that kept the faces' chosen bonds, the layers and a small dipole, and hindered its crystallising. It was chosen from several such quenches for a clean gap and a weak field in the channel, in r²SCAN. r²SCAN made and undid 24 defects in it, to let it settle, and relaxed its atoms and its period. A real interface has many local structures, and this is only one model. The disorder of so small a cell leaves a built-in field of about 0.9 V/nm in the film, in HSE06, which shifts its levels with depth. The Al₂O₃ has partly ordered, following the crystal, with its O in five planes, so it is no true glass, though its band edges are taken as the glass's.", "method": "Plane-wave PAW DFT in our DFT code, with waves that fade out about a cutoff of 510 eV and end at 561, the one k-point (¼, ¼, ¼) and 0.01 eV of Gaussian smearing. A model of springs sketched routes for this step, with its possible partners and the sides from which they meet. A learned potential followed those, and proposed 3 routes. The meta-GGA r²SCAN took a single point at each one's top, and relaxed the ends of each, with all atoms free in a fixed lattice. It ran a climbing-image nudged elastic band of five inner images on 1 of them. The screened hybrid HSE06 then relaxed that route's ends and band again. The values in the double range-separated hybrid HISS are single points on HSE06's structures. The values in the GGA RPBE are single points on r²SCAN's structures. The periodic images of each stage's fitted dipole are removed by this study's own model of layered dielectrics. Every functional's start, top and end were solved with a search for lower electronic states. This is one step at one site of one model, and another mechanism can be lower. The energies have no vibrations, tunnelling or temperature.", "known_errors": "Against 10 measured activation energies of H₂'s reaction with dangling bonds and of the H's loss, with zero-point terms, HSE06 was 0.35 eV off on average (16% of their size). That missed our marks, but beat predicting no change between like cases. The others' mean misses were: HISS 0.36 eV (17%), r²SCAN 0.39 eV (18%). At the Si and Ge of a channel, its barriers counted from H₂ in the gas were on average 0.33 eV too low (21%), and its energies to free an H atom 0.48 eV too high (18%). Some of the measured barriers count from H₂ dissolved in the oxide, which could move that first error by 0.1 eV (6%) either way. Those are all in Si, SiGe, SiC or SiO₂, and no other material's, passivant's or step's energy was checked. In 162 cases drawn at random, a wider search from another seed found a top over 0.1 eV lower in r²SCAN for 11, by up to 1.05 eV (65% of its barrier). In 124 cases, VASP's r²SCAN barrier on the same structures differed by 0.01 eV on average (0.9%).", "notes": ["The two paths differ in whether Al173–O243 changes, so some of the functionals' spread may come from that."], "conventions": "The reaction energy is the end's less the start's. Each is this route's own local minimum, with the reactants or the products side by side, and their lowest form can lie well under it. Atoms keep their numbers in the clean stack, but for added ones and the site's own H, which follow those, and z runs across the layers. Each near atom is given in one periodic image, so a bond may cross the cell's edge. An IAO charge is an atom's charge in our DFT code's intrinsic atomic orbitals.", "bonds_in_HSE06": {"broken": ["N1–H286", "Al173–O263", "Al248–O254"], "formed": ["O155–Al213", "Al178–O217", "O254–H286"]}, "barrier_eV": {"HSE06": 1.6, "HISS": 1.65, "r²SCAN": 1.6, "RPBE": 1.62}, "reverse_barrier_eV": {"HSE06": 0.09, "HISS": 0.12, "r²SCAN": 0.08, "RPBE": 0.06}, "reaction_energy_eV": {"HSE06": 1.51, "HISS": 1.53, "r²SCAN": 1.53, "RPBE": 1.57}, "agreement_of_the_functionals": {"spread_of_the_barrier": "0.05 eV, or 3% of HSE06's barrier", "all_give_the_reaction_energy_one_sign": true}, "paths": {"HSE06": {"distance_along_it_angstrom": [0.0, 0.49, 1.07, 1.55, 2.14, 2.65, 3.25], "uncorrected_energy_eV": [0.0, 0.02, 0.17, 0.34, 0.79, 1.6, 1.52], "lengths_angstrom": {"N1–H286": [1.02, 1.02, 1.02, 1.02, 1.06, 1.47, 1.9], "O155–Al213": [2.58, 2.4, 2.29, 2.26, 2.24, 2.23, 2.22], "Al173–O263": [2.2, 2.29, 2.56, 2.68, 2.74, 2.74, 2.72], "Al178–O217": [2.6, 2.32, 2.15, 2.09, 2.06, 2.05, 2.05], "Al248–O254": [1.95, 1.98, 2.24, 2.63, 2.93, 3.09, 2.93], "O254–H286": [2.83, 2.84, 2.71, 2.4, 1.8, 1.17, 1.01]}}, "r²SCAN": {"distance_along_it_angstrom": [0.0, 0.46, 1.03, 1.59, 2.03, 2.57, 3.11], "uncorrected_energy_eV": [0.0, 0.02, 0.17, 0.4, 0.78, 1.6, 1.53], "lengths_angstrom": {"N1–H286": [1.02, 1.02, 1.02, 1.03, 1.06, 1.49, 1.89], "O155–Al213": [2.55, 2.39, 2.28, 2.24, 2.23, 2.22, 2.21], "Al173–O243": [2.59, 2.52, 2.4, 2.33, 2.3, 2.29, 2.29], "Al173–O263": [2.19, 2.3, 2.56, 2.7, 2.74, 2.74, 2.72], "Al178–O217": [2.63, 2.37, 2.16, 2.09, 2.06, 2.06, 2.06], "Al248–O254": [1.95, 1.98, 2.22, 2.67, 2.89, 3.05, 2.91], "O254–H286": [2.81, 2.83, 2.69, 2.29, 1.83, 1.17, 1.02]}}}, "hydrogen's_vibrations_in_r²SCAN": {"moving_atoms_with_all_others_held": ["H286"], "harmonic_modes_per_cm": {"start": [930, 944, 3315], "top": ["750i", 1255, 1451], "end": [891, 1288, 2668]}, "zero_point_energy_to_add_eV": {"barrier": {"H": -0.154, "D": -0.109}, "reverse_barrier": {"H": -0.133, "D": -0.094}, "reaction_energy": {"H": -0.021, "D": -0.015}}}, "rates": {"about": "Estimates as (kT/h) exp(−barrier/kT), with any zero-point term above, and with no entropy or tunnelling. They are for atoms that already lie as at that end, so the supply of a reactant isn't in them. A barrier under 0.15 eV has none, nor has a path with no top between its ends, or an end that is held or that lies over a dip. The isotope ratio is from the harmonic partition functions of the modes above. An error of 0.1 eV is a factor of 18 at 125 °C, and of 6 at 400 °C.", "forward at 125 °C": {"log10_per_second": {"HSE06": -5.4, "HISS": -6.0, "r²SCAN": -5.4, "RPBE": -5.6}, "spread_in_decades": 0.6, "rate_over_that_with_D_for_every_moving_H": 4.0}, "forward at 400 °C": {"log10_per_second": {"HSE06": 2.3, "HISS": 1.9, "r²SCAN": 2.3, "RPBE": 2.2}, "spread_in_decades": 0.4, "rate_over_that_with_D_for_every_moving_H": 2.4}}, "electrons_in_HSE06": {"gap of GaN, eV": 3.21, "start": {"iao_charges": {"H286": 0.3, "N1": -0.82, "O254": -0.89}}, "top": {"iao_charges": {"H286": 0.35, "N1": -0.88, "O254": -0.83}}, "end": {"iao_charges": {"H286": 0.38, "N1": -0.92, "O254": -0.78}, "localised orbitals over the valence edge of GaN": [{"eV": -0.03, "spin": "both", "filling": 1.0, "largest_shares": {"N1": 0.33, "N32": 0.06, "N31": 0.06}}]}}, "ends_in_HSE06": {"start": [{"atom": "H286", "bonds_angstrom": {"N1": 1.019}}, {"atom": "N1", "bonds_angstrom": {"H286": 1.019, "Ga17": 1.958, "Ga16": 1.96, "Ga28": 1.967}, "bond_angles_degrees": [106.5, 106.5, 106.9, 110.8, 112.6, 113.1]}, {"atom": "O254", "bonds_angstrom": {"Al188": 1.827, "Al220": 1.838, "Al248": 1.95}, "bond_angles_degrees": [105.1, 116.5, 124.2]}], "end": [{"atom": "H286", "bonds_angstrom": {"O254": 1.008}}, {"atom": "N1", "bonds_angstrom": {"Ga17": 1.893, "Ga16": 1.898, "Ga28": 1.917}, "bond_angles_degrees": [108.7, 109.5, 111.2]}, {"atom": "O254", "bonds_angstrom": {"H286": 1.008, "Al188": 1.863, "Al220": 1.876}, "bond_angles_degrees": [107.1, 107.5, 124.2]}]}, "near_atoms_in_HSE06_angstrom": {"start": {"H286": [-0.72, 0.66, 0.3], "O254": [0.87, -0.91, -1.42], "N1": [-0.7, 0.68, 1.31], "Al220": [0.21, -2.51, -0.79], "Ga17": [1.12, 1.19, 1.82], "Al188": [2.45, -0.18, -0.89], "Ga16": [-1.11, -1.14, 1.92], "N2": [2.38, -0.12, 1.09], "N5": [0.2, -2.39, 1.16], "O210": [-2.87, 0.0, -1.15], "Ga28": [-2.04, 2.0, 1.89], "O190": [-0.17, 3.0, -1.25], "O269": [-1.72, -2.84, -0.81], "O243": [2.69, 1.65, -1.01], "O193": [-0.9, -1.08, -3.25], "N3": [1.49, 3.0, 1.2], "N15": [-2.92, -1.59, 1.4], "O242": [1.77, -3.45, -1.09], "O221": [2.68, -0.03, -2.96], "Al248": [0.82, -0.65, -3.36], "O249": [3.71, -1.48, -1.24], "N32": [1.07, 1.2, 3.79], "O282": [-0.16, -3.6, -2.48], "Al173": [2.6, 1.69, -3.58], "N43": [-2.01, 1.97, 3.84], "O263": [0.79, 0.76, -4.44], "O281": [1.28, -2.25, -4.09], "Al178": [0.71, -3.01, -5.67], "O217": [0.48, -5.6, -5.67], "Al213": [2.13, 1.77, -8.03], "O155": [4.1, 1.3, -9.63]}, "top, those over 0.1 Å from the start": {"H286": [0.0, 0.0, 0.0], "O254": [0.61, -0.62, -0.77], "N1": [-0.59, 0.59, 1.21], "Al220": [0.17, -2.38, -0.55], "Al188": [2.39, -0.13, -0.72], "N2": [2.46, -0.1, 1.19], "N5": [0.22, -2.42, 1.32], "Ga28": [-1.91, 1.9, 1.81], "O269": [-1.63, -2.82, -0.75], "O193": [-0.73, -1.03, -3.15], "O242": [1.67, -3.23, -1.13], "O221": [2.44, -0.1, -2.98], "Al248": [0.87, -0.68, -3.85], "O249": [3.64, -1.39, -1.22], "O282": [-0.22, -3.69, -2.58], "Al173": [2.76, 1.71, -3.37], "O263": [0.74, 0.63, -4.88], "O281": [1.21, -2.38, -4.22], "Al178": [0.63, -3.33, -5.77], "O217": [0.5, -5.38, -5.77], "Al213": [2.24, 1.69, -8.21], "O155": [3.96, 1.33, -9.58]}, "end, those over 0.1 Å from the start": {"H286": [0.12, -0.19, -0.3], "O254": [0.69, -0.76, -0.91], "N1": [-0.64, 0.61, 1.25], "Al220": [0.17, -2.54, -0.65], "Al188": [2.44, -0.15, -0.76], "N5": [0.21, -2.44, 1.25], "Ga28": [-1.93, 1.9, 1.84], "O193": [-0.75, -1.05, -3.17], "O242": [1.75, -3.31, -1.12], "O221": [2.46, -0.11, -2.98], "Al248": [0.86, -0.69, -3.84], "Al173": [2.76, 1.71, -3.37], "O263": [0.74, 0.63, -4.85], "O281": [1.24, -2.39, -4.2], "Al178": [0.65, -3.32, -5.76], "O217": [0.51, -5.37, -5.76], "Al213": [2.25, 1.69, -8.21], "O155": [3.97, 1.34, -9.57]}}, "other_routes_in_r²SCAN": ["Its end relaxed to the start's bonds, or most of the way."], "run_times": ["r²SCAN relaxation in our DFT code (285 atoms): 92 s on 16 vCPUs (AMD EPYC).", "r²SCAN single point with a search for lower states in our DFT code, 4 runs (285 atoms): 141 to 589 s each on 16 vCPUs (AMD EPYC, Intel Xeon).", "sketches of the reaction's routes from a model of springs: 4 s on 2 vCPUs (AMD EPYC).", "searches for saddles and their ends with a learned potential, and not DFT (285 atoms): 9 s on one shared H100.", "r²SCAN single point in our DFT code, 3 runs (285 atoms): 50 to 164 s each on 16 vCPUs (AMD EPYC, Intel Xeon).", "r²SCAN relaxation of a reaction's end in our DFT code, 6 runs (285 atoms): 77 to 173 s each on 16 vCPUs (AMD EPYC, Intel Xeon).", "r²SCAN elastic band in our DFT code (285 atoms): 2,542 s on 16 vCPUs (Intel Xeon).", "HSE06 relaxation in our DFT code (285 atoms): 342 s on 16 vCPUs (AMD EPYC).", "HSE06 single point with a search for lower states in our DFT code, 4 runs (285 atoms): 611 to 1,107 s each on 32 vCPUs (AMD EPYC, Intel Xeon).", "HSE06 relaxation of a reaction's end in our DFT code, 2 runs (285 atoms): 278 to 550 s each on 16 vCPUs (AMD EPYC, Intel Xeon).", "HSE06 elastic band in our DFT code (285 atoms): 1,764 s on 32 vCPUs (AMD EPYC).", "HISS single point with a search for lower states in our DFT code, 4 runs (285 atoms): 607 to 871 s each on 32 vCPUs (AMD EPYC).", "RPBE single point with a search for lower states in our DFT code, 4 runs (285 atoms): 137 to 323 s each on 16 vCPUs (AMD EPYC, Intel Xeon, Intel Xeon 6975P-C).", "r²SCAN displacements of hydrogen in our DFT code, 3 runs (285 atoms): 239 to 353 s each on 16 vCPUs (AMD EPYC, Intel Xeon, Intel Xeon 6975P-C)."]}